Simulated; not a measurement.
{"step": "CH3CH2I* → C2H5* + I*", "covered_by": "CO*, 12 in the cell, or 10.7 a nm²", "face": "Mo(110)", "about": "Part of a network of reactions for the thermal atomic layer deposition of Mo on itself. The slab was cut from the crystal at rev-vdW-DF2's lattice (a = 3.149 Å), and is 6.7 Å thick, with its lowest 50% of atoms held. In rev-vdW-DF2's tests of this slab with Cl, CO and an adatom, a finer k-mesh than the energies' moved an energy of adsorption by up to 0.03 eV (1.5%), a wider cell (where the site was the same) by 0.02 eV (0.8%), and more held layers by 0.02 eV (0.9%), where the percentages are of those energies' mean size. ", "method": "Plane-wave PAW DFT in our DFT code. rev-vdW-DF2 made the structures and vibrations, from starts that learned potentials proposed, and r²SCAN+rVV10, optB88-vdW and RPBE are single points on those structures. optB88-vdW is close kin to rev-vdW-DF2, so their agreement shows little. RPBE has no dispersion, so it binds large fragments too weakly, to the slab and to each other. A star marks what is adsorbed. Energies are electronic, with no zero-point energy unless they say so. PET-MAD ran with D3 dispersion. The slab is Mo64, with its lowest 32 atoms held, in a cell of 1.12 nm² by 27.5 Å, with a dipole correction. Its k-mesh is 2×2 shifted for structures and 3×3 for energies, which are extrapolated from a Gaussian smearing of 0.2 eV. Each energy had a search for lower electronic states. rev-vdW-DF2's also tested for a magnet, and the other methods have spin only where it found one. In a bond or a structure the slab's atoms are marked (s) and the layer's (l), and z is from the slab's highest atom under the layer alone. Atoms count as bonded within 1.22 times the sum of their covalent radii plus 0.1 Å, and hollows of different stacking aren't told apart. Wavenumbers are with the slab held still, so by the reduced mass the stretch of a bond to one of its atoms is too low, by up to about half where that atom is much the lighter. The layer is held still too, so the stretch of a heavy atom's bond to one of its light atoms can be several times too low. The layer's copies are spectators, and whatever the equation names is added to them. Every structure has that same count, which stay whole on the slab but are arranged anew, and its energy is taken against the layer alone, as its own search arranged it, which needn't be the lowest way. What is added can squeeze the spectators into the rest of a small cell, which can cost more than on a wide face at this coverage. Only a metal atom that is added, bare or in a complex, may bond to spectators, and not if one of its ligands is their like. Any other bond to one counts as another species, and so as another step. Whether such a layer would form, or last at a process's temperature, isn't tested here. Each reactant and product is at its lowest found, in a cell of its own with the whole layer.", "the_layer_alone_in_rev-vdW-DF2": {"copies_by_their_bonds": {"C to 1 Mo": 8, "C to 3 Mo": 4}}, "search": "The learned potential PET-MAD began 18 scans and 40 guesses with the bonds half made, tried tops in 112 further arrangements of the spectators, and refined the lowest. DFT tried 3 of its lowest paths, and a lower one may exist. Moves between sites, of the spectators too, are taken to be faster than the step.", "known_errors": ["Against 15 barriers of small molecules on Ru, Rh, Ir and NiAl, derived from measurements (three are those of functionals that match molecular beams, one of them RPBE), the mean absolute error was 0.41 eV (46% of the mean size) in rev-vdW-DF2, 0.50 (55%) in r²SCAN+rVV10, 0.35 (39%) in optB88-vdW and 0.16 (18%) in RPBE. On average rev-vdW-DF2 put the 7 from the gas 0.56 eV (77%) too low, the 5 splittings on the surface 0.29 eV (31%) too low and the 3 recombinations 0.28 eV (22%) too high. In rev-vdW-DF2, 29 differences between them of over 0.2 eV (0.87 on average) were 58% off, and 86% had the right sign. So rev-vdW-DF2 missed our pass mark (0.2 eV and 25%, with differences under 50% off and 85% right in sign). RPBE met it. Trends between faces are barely tested. No measured case had a halogen, a precursor or a large ligand, or was on Mo or a silicide.", "That check is of clean faces. Among spectators only two values were checked, water's binding among O on Ru and CO's barrier to burning among O on Rh (with 0.44 of a layer, against the measured 0.5), and the mean absolute error was 0.18 eV (20% of the mean size) in rev-vdW-DF2, 0.33 (37%) in r²SCAN+rVV10, 0.18 (21%) in optB88-vdW and 0.27 (30%) in RPBE. These are too few for a pass.", "A lower arrangement may exist. A fragment that is no step's reactant has seldom had such a start.", "Of 161 random states and tops on covered faces, a search twice as long from another seed found one lower by over 0.1 eV for 29 (18%), by 1.12 eV at most, and only a higher one for 25. It found one for 1 of the 2 that had none.", "In 14 random cases with no spin in the narrower cells, VASP's r²SCAN+rVV10 gave the saddles' heights over their two ends within 0.008 eV of this program's on average (1.0% of their mean size), and 0.04 eV at worst."], "outcome": "The top is a saddle that was converged on DFT's forces, with a negative curvature along its mode. DFT relaxations from its two sides gave the structures before and after it. Those could stop at 0.05 eV/Å, so either may be a shelf and no true minimum.", "top_above_the_reactants_eV": {"covered": {"rev-vdW-DF2": 1.0, "r²SCAN+rVV10": 1.07, "optB88-vdW": 0.99, "RPBE": 1.45, "range": "0.46 eV, 41% of their mean size (0.08 eV without RPBE)"}, "clean": {"rev-vdW-DF2": 0.25, "r²SCAN+rVV10": 0.24, "optB88-vdW": 0.26, "RPBE": 0.31}}, "top_above_the_free_molecule_eV": {"covered": {"rev-vdW-DF2": 0.56, "r²SCAN+rVV10": 0.41, "optB88-vdW": 0.64, "RPBE": 2.73, "range": "2.32 eV, 214% of their mean size (0.23 eV without RPBE)", "signs": "agree"}, "clean": {"rev-vdW-DF2": -1.16, "r²SCAN+rVV10": -1.31, "optB88-vdW": -1.15, "RPBE": -0.24}}, "top_above_the_products_eV": {"covered": {"rev-vdW-DF2": 1.95, "r²SCAN+rVV10": 2.52, "optB88-vdW": 1.58, "RPBE": 1.07, "range": "1.45 eV, 81% of their mean size (0.94 eV without RPBE)"}, "clean": {"rev-vdW-DF2": 2.32, "r²SCAN+rVV10": 2.55, "optB88-vdW": 2.22, "RPBE": 2.0}}, "reaction_energy_eV": {"covered": {"rev-vdW-DF2": -0.96, "r²SCAN+rVV10": -1.45, "optB88-vdW": -0.59, "RPBE": 0.39, "range": "1.84 eV, 217% of their mean size (0.86 eV without RPBE)", "signs": "differ, but only by RPBE's"}, "clean": {"rev-vdW-DF2": -2.07, "r²SCAN+rVV10": -2.31, "optB88-vdW": -1.96, "RPBE": -1.69}}, "rise_of_the_top_from_the_clean_face_eV": {"rev-vdW-DF2": 1.72, "r²SCAN+rVV10": 1.72, "optB88-vdW": 1.78, "RPBE": 2.97, "range": "1.25 eV, 61% of their mean size (0.06 eV without RPBE)", "signs": "agree"}, "rates": {"about": "By transition-state theory, at kT/h over the highest in free energy of the top and the two sides, with no tunnelling, diffusion or count of equivalent paths. Where two fragments meet, a constant is per site, and is to be multiplied by both coverages. The adsorbate's atoms vibrate harmonically on a rigid slab, with imaginary modes and those under 50 cm⁻¹ raised to that, which understates the entropy of what is loosely bound. They leave out the layer's own vibrations and the entropy of its arrangements.", "°C": [200, 300, 400], "forward": {"rev-vdW-DF2_zero_point_change_to_the_top_eV": -0.07, "rev-vdW-DF2_prefactor_over_the_top_at_300_°C_per_s": "8.1e+12", "log10_rate_constant_per_s": {"rev-vdW-DF2": [3.0, 4.7, 6.0], "r²SCAN+rVV10": [2.2, 4.2, 5.5], "optB88-vdW": [3.1, 4.9, 6.1], "RPBE": [-1.9, 0.8, 2.6], "range": [5.0, 4.1, 3.5], "range_without_RPBE": [0.9, 0.7, 0.6]}}, "backward": {"rev-vdW-DF2_zero_point_change_to_the_top_eV": -0.02, "rev-vdW-DF2_prefactor_over_the_top_at_300_°C_per_s": "1.4e+14", "log10_rate_constant_per_s": {"rev-vdW-DF2": [-6.6, -2.9, -0.3], "r²SCAN+rVV10": [-12.6, -7.8, -4.5], "optB88-vdW": [-2.6, 0.4, 2.5], "RPBE": [2.9, 4.9, 6.4], "range": [15.5, 12.7, 10.9], "range_without_RPBE": [10.0, 8.2, 7.0]}}, "from_the_gas": {"about": "Of an ideal gas that is trapped at every collision, and then either leaves or takes this step, on 15 sites a nm². It assumes a free way to where the path begins, which may be a ready hole in the layer, so the real chance may be orders of magnitude lower.", "collisions_per_site_and_s_at_10_Pa": [6500.0, 5900.0, 5400.0], "log10_chance_per_collision_if_the_way_in_is_free": {"rev-vdW-DF2": [-10.1, -8.9, -8.1], "r²SCAN+rVV10": [-8.5, -7.6, -6.9], "optB88-vdW": [-10.9, -9.6, -8.6], "RPBE": [-33.2, -28.0, -24.3], "range": [24.7, 20.4, 17.4], "range_without_RPBE": [2.4, 2.0, 1.7]}}}, "in_rev-vdW-DF2": {"apart": {"CH3CH2I*": "I to 2 Mo", "C2H5*": "C to 3 Mo; H to 1 Mo (×2); C to 1 Mo", "I*": "I to 4 Mo"}, "along_the_path": {"before": {"eV_against_the_top_on_the_structures_mesh": -0.82, "parting_C5–I8_Å": 2.27, "bonded": "I to 3 Mo"}, "top": {"eV_against_the_top_on_the_structures_mesh": 0.0, "parting_C5–I8_Å": 2.88, "bonded": "I to 3 Mo"}, "after": {"eV_against_the_top_on_the_structures_mesh": -0.67, "parting_C5–I8_Å": 3.34, "bonded": "C to 2 Mo; H to 1 Mo; I to 3 Mo"}}, "at_the_top": {"bonds_to_the_slab_Å": {"I8–Mo(s)": [2.75, 2.83, 2.92]}, "own_bonds_Å": {"C1–H2": 1.11, "C1–H3": 1.1, "C1–H4": 1.1, "C1–C5": 1.46, "C5–H6": 1.08, "C5–H7": 1.09}, "bader_charge_e": 0.14, "bader_charges_e": {"C1": 0.02, "H2": 0.07, "H3": 0.08, "H4": 0.07, "C5": -0.08, "H6": 0.08, "H7": 0.05, "I8": -0.15}, "work_function_eV": {"the_layer_alone": 6.63, "with_it": 5.71}, "wavenumbers_cm-1": "84i 41 92 97 103 107 135 237 308 539 660 847 912 1075 1147 1303 1368 1379 1419 2862 2977 3045 3101 3253", "to_the_nearest_spectators_Å": ["H7–O(l) 2.29", "H6–C(l) 2.52", "C1–O(l) 2.92"], "structure_Å": "C1 0.00 0.00 4.45; H2 -0.18 0.81 5.19; H3 -0.81 -0.72 4.61; H4 0.98 -0.43 4.70; C5 -0.02 0.59 3.12; H6 0.90 0.90 2.64; H7 -0.96 0.70 2.58; I8 -0.26 3.33 2.25; Mo(s) -1.74 2.59 -0.04; Mo(s) 0.99 2.52 -0.07; Mo(s) 0.02 5.10 -0.06; O(l) -2.56 -0.92 2.85; C(l) 2.62 -0.74 1.78; O(l) 0.57 -2.53 3.11"}}, "notes": ["In RPBE the reactant lies above the free molecule at this structure, so barriers and rates from that state mean little there."], "run_times": ["a search for a fragment's layers with the learned potential PET-MAD (104 atoms): 2,762 s on 16 vCPUs (AMD EPYC).", "anneals by molecular dynamics, and relaxations with a learned potential, and not DFT (88 atoms): 91 s on one shared H100.", "relaxations with a learned potential, and not DFT (88 atoms): 1 s on one shared H100.", "rev-vdW-DF2 relaxation of a slab in our DFT code, 4 runs (88 atoms): 81 to 189 s each on 16 vCPUs (AMD EPYC).", "rev-vdW-DF2 single point on a slab in our DFT code, with a search for lower electronic states, 4 runs (88 to 96 atoms): 29 to 944 s each on 16 vCPUs (AMD EPYC, Intel Xeon).", "a search for a fragment's poses with the learned potential PET-MAD (72 atoms): 280 s on 16 vCPUs (AMD EPYC).", "a search for a step's saddles with the learned potential PET-MAD, 2 runs (72 to 96 atoms): 686 to 2,381 s each on 16 vCPUs (AMD EPYC, Intel Xeon).", "a search for a fragment's poses among spectators with the learned potential PET-MAD (96 atoms): 619 s on 16 vCPUs (Intel Xeon).", "rev-vdW-DF2 search for a saddle and its ends in our DFT code, with the learned potential PET-MAD choosing the steps (96 atoms): 1,190 s on 16 vCPUs (AMD EPYC).", "r²SCAN+rVV10 single point on a slab in our DFT code, with a search for lower electronic states, 2 runs (88 to 96 atoms): 208 to 245 s each on 16 vCPUs (AMD EPYC, Intel Xeon).", "optB88-vdW single point on a slab in our DFT code, with a search for lower electronic states, 2 runs (88 to 96 atoms): 139 to 154 s each on 16 vCPUs (Intel Xeon).", "RPBE single point on a slab in our DFT code, with a search for lower electronic states, 2 runs (88 to 96 atoms): 43 to 189 s each on 16 vCPUs (AMD EPYC, Intel Xeon).", "rev-vdW-DF2 force constants of an adsorbate by finite differences in our DFT code, 2 runs (96 atoms): 479 to 965 s each on 16 vCPUs (AMD EPYC, Intel Xeon)."]}